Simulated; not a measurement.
{"step": "SiClF2* → SiF2* + Cl*", "face": "CoSi₂(111)", "about": "Part of a network of reactions for the thermal atomic layer deposition of CoSi2 on itself. The slab was cut from the crystal at rev-vdW-DF2's lattice (a = 5.349 Å), and is 10.7 Å thick, with its lowest 50% of atoms held and Si outermost. In rev-vdW-DF2 it had the lowest surface energy of 18 endings of 9 low-index faces that aren't polar, each in its smallest cell, at chemical potentials midway between those of the film's equilibria with its two neighbouring solids. In rev-vdW-DF2's tests of this slab with Cl, CO and an adatom, a finer k-mesh than the energies' moved an energy of adsorption by up to 0.02 eV (1.6%), a wider cell (where the site was the same) by 0.01 eV (1.2%), and more held layers by 0.09 eV (7.5%), where the percentages are of those energies' mean size.", "method": "Plane-wave PAW DFT in our DFT code. rev-vdW-DF2 made the structures and vibrations, from starts that learned potentials proposed, and r²SCAN+rVV10, optB88-vdW and RPBE are single points on those structures. optB88-vdW is close kin to rev-vdW-DF2, so their agreement shows little, and RPBE has no dispersion, so it binds large fragments too weakly. A star marks what is adsorbed. Each fragment is alone in its cell on a clean face, where a film that grows is crowded and rough. Energies are electronic, with no zero-point energy unless they say so. The slab is Co36Si72, with its lowest 54 atoms held, in a cell of 1.12 nm² by 27.5 Å, with a dipole correction. Its k-mesh is 2×2 shifted for structures and 3×3 shifted for energies, which are extrapolated from a Gaussian smearing of 0.2 eV. Each energy had a search for lower electronic states. rev-vdW-DF2's also tested for a magnet, and the other methods have spin only where it found one. Wavenumbers are with the slab held still, so by the reduced mass the stretch of a bond to one of its atoms is too low, by up to about half where that atom is much the lighter. Reactants and products are each at their lowest found, and apart, from runs that aren't among those timed here. Atoms count as bonded within 1.22 times the sum of their covalent radii plus 0.1 Å, and hollows of different stacking aren't told apart.", "search": "The learned potential PET-MAD began 18 scans and 40 guesses with the bonds half made, and refined the lowest, which it also tried at 24 other places. Another learned potential climbed from 32 copies of the lowest tops. DFT tried 3 of the lowest paths, and a lower one may exist. Moves between sites and conformers are taken to be faster than the step. One calculator jumped between all these structures, which is the likely cause of any warning on its trajectory's energy.", "known_errors": ["Against 15 barriers of small molecules on Ru, Rh, Ir and NiAl, derived from measurements (three are those of functionals that match molecular beams, one of them RPBE), the mean absolute error was 0.41 eV (46% of the mean size) in rev-vdW-DF2, 0.50 (55%) in r²SCAN+rVV10, 0.35 (39%) in optB88-vdW and 0.16 (18%) in RPBE. On average rev-vdW-DF2 put the 7 from the gas 0.56 eV (77%) too low, the 5 splittings on the surface 0.29 eV (31%) too low and the 3 recombinations 0.28 eV (22%) too high. In rev-vdW-DF2, 29 differences between them of over 0.2 eV (0.87 on average) were 58% off, and 86% had the right sign. So rev-vdW-DF2 missed our pass mark (0.2 eV and 25%, with differences under 50% off and 85% right in sign). RPBE met it. Trends between faces are barely tested. No measured case had a halogen, a precursor or a large ligand, or was on Mo or a silicide.", "A random 162 steps were searched again on PET-MAD alone, about three times as hard and from another seed. In rev-vdW-DF2 its top was over 0.1 eV lower (about 14% of a typical barrier) in 24, and that much higher in 11. Only 10 of the lower ones were converged saddles that lead to the products, and those were at most 0.5 eV lower.", "As a test of the program alone, VASP made r²SCAN+rVV10 single points on the same structures for 1099 steps of smaller fragments without spin. Its barriers differed from our DFT code's by a mean 0.004 eV (0.6% of their mean size), and by at most 0.03."], "outcome": "The top is a saddle that was converged on DFT's forces, with a negative curvature along its mode. DFT relaxations from its two sides gave the structures before and after it. Those could stop at 0.05 eV/Å, so either may be a shelf and no true minimum.", "top_above_the_reactants_eV": {"rev-vdW-DF2": 0.42, "r²SCAN+rVV10": 0.37, "optB88-vdW": 0.45, "RPBE": 0.49, "range": "0.12 eV, 28% of their mean size (0.08 eV without RPBE)"}, "reaction_energy_eV": {"rev-vdW-DF2": 0.24, "r²SCAN+rVV10": 0.11, "optB88-vdW": 0.32, "RPBE": 0.3, "range": "0.21 eV, 87% of their mean size (0.21 eV without RPBE)", "signs": "agree"}, "rates": {"about": "By transition-state theory, at kT/h over the highest in free energy of the top and the two sides, with no tunnelling, diffusion or count of equivalent paths. Where two fragments meet, a constant is per site, and is to be multiplied by both coverages. The adsorbate's atoms vibrate harmonically on a rigid slab, with imaginary modes and those under 50 cm⁻¹ raised to that, which understates the entropy of what is loosely bound.", "°C": [200, 300, 400], "forward": {"rev-vdW-DF2_zero_point_change_to_the_top_eV": -0.02, "rev-vdW-DF2_prefactor_over_the_top_at_300_°C_per_s": "2.9e+12", "log10_rate_constant_per_s": {"rev-vdW-DF2": [8.1, 8.9, 9.5], "r²SCAN+rVV10": [8.7, 9.4, 9.9], "optB88-vdW": [7.8, 8.6, 9.2], "RPBE": [7.4, 8.3, 9.0], "range": [1.3, 1.1, 0.9], "range_without_RPBE": [0.9, 0.8, 0.7]}}, "backward": {"rev-vdW-DF2_zero_point_change_to_the_top_eV": -0.01, "rev-vdW-DF2_prefactor_over_the_top_at_300_°C_per_s": "3.3e+12", "log10_rate_constant_per_s": {"rev-vdW-DF2": [10.7, 11.0, 11.2], "r²SCAN+rVV10": [9.8, 10.3, 10.6], "optB88-vdW": [11.1, 11.4, 11.6], "RPBE": [10.6, 11.0, 11.2], "range": [1.3, 1.1, 1.0], "range_without_RPBE": [1.3, 1.1, 1.0]}}}, "in_rev-vdW-DF2": {"apart": {"SiClF2*": "Si to 1 Co and 1 Si", "Cl*": "Cl to 1 Co and 1 Si", "SiF2*": "Si to 1 Co and 1 Si"}, "along_the_path": {"before": {"eV_against_the_top_on_the_structures_mesh": -0.42, "parting_Si2–Cl4_Å": 2.09, "bonded": "Si to 1 Co and 1 Si"}, "top": {"eV_against_the_top_on_the_structures_mesh": 0.0, "parting_Si2–Cl4_Å": 3.02, "bonded": "Si to 1 Co and 2 Si; Cl to 1 Si"}, "after": {"eV_against_the_top_on_the_structures_mesh": -0.16, "parting_Si2–Cl4_Å": 3.55, "bonded": "Si to 1 Co and 1 Si; Cl to 1 Co and 1 Si"}}, "at_the_top": {"bonds_to_the_slab_Å": {"Si2–Co(s)": [2.18], "Si2–Si(s)": [2.45, 2.87], "Cl4–Si(s)": [2.16]}, "own_bonds_Å": {"F1–Si2": 1.6, "Si2–F3": 1.6}, "bader_charge_e": -0.53, "bader_charges_e": {"F1": -0.85, "Si2": 1.86, "F3": -0.85, "Cl4": -0.69}, "work_function_eV": {"clean": 5.15, "with_it": 5.48}, "d_band_centre_of_the_bonded_atoms_when_clean_eV": -1.26, "largest_move_of_a_slab_atom_Å": 0.24, "wavenumbers_cm-1": "27i 55 65 81 163 173 204 211 285 374 833 875", "structure_Å": "F1 0.00 0.00 2.51; Si2 1.23 -0.57 1.65; F3 2.33 -0.89 2.77; Cl4 -0.61 -2.91 2.16; Co(s) 1.41 -1.11 -0.45; Si(s) -0.50 -2.25 0.11; Si(s) 1.50 1.24 0.02"}}, "run_times": ["a search for a fragment's poses with the learned potential PET-MAD (112 atoms): 899 s on 16 vCPUs (Intel Xeon).", "a search for a step's saddles with the learned potential PET-MAD (112 atoms): 1,831 s on 16 vCPUs (Intel Xeon).", "rev-vdW-DF2 search for a saddle and its ends in our DFT code, with the learned potential PET-MAD choosing the steps, 2 runs (112 atoms): 384 to 1,659 s each on 16 vCPUs (AMD EPYC).", "rev-vdW-DF2 relaxation of a slab in our DFT code (108 atoms): 32 s on 16 vCPUs (AMD EPYC).", "rev-vdW-DF2 single point on a slab in our DFT code, with a search for lower electronic states, 3 runs (108 to 112 atoms): 19 to 267 s each on 16 vCPUs (AMD EPYC).", "r²SCAN+rVV10 single point on a slab in our DFT code, with a search for lower electronic states, 2 runs (108 to 112 atoms): 115 to 197 s each on 16 vCPUs (AMD EPYC).", "optB88-vdW single point on a slab in our DFT code, with a search for lower electronic states, 2 runs (108 to 112 atoms): 45 to 215 s each on 16 vCPUs (AMD EPYC, Intel Xeon).", "RPBE single point on a slab in our DFT code, with a search for lower electronic states, 2 runs (108 to 112 atoms): 34 to 118 s each on 16 vCPUs (AMD EPYC, Intel Xeon).", "searches for saddles and their ends with a learned potential, and not DFT (112 atoms): 6 s on one shared H100.", "rev-vdW-DF2 force constants of an adsorbate by finite differences in our DFT code (112 atoms): 374 s on 16 vCPUs (AMD EPYC)."]}